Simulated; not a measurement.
{"formula": "HfS3", "space_group": "P2_1/m", "property": "point defect", "of": {"defect": "N on S's site", "site": ["S", "2e", 0.6233, 0.25, 0.8301]}, "method": {"name": "r²SCAN+rVV10 supercell at one k-point, searched from several starting structures in PBEsol, corrected for its size, and set against HSE06's band edges", "program": "VASP 6.6.1, with our DFT code for the band edges and the permittivity, and pydefect 0.10.1 for the correction", "known_error": "Twenty-four acceptors' levels were 0.26 eV from measured ones on average, and mostly too deep; formation energies were 0.5 eV off for Schottky and Frenkel pairs, nearly all in halides, and a like calculation of neutral oxygen vacancies was 0.8 eV off."}, "notes": ["N₂ is taken as no richer than at 1000 K and 1 bar, and all else is at 0 K.", "The remaining notes are on the crystal's structure and ground state.", "The gap in r²SCAN+rVV10 is typically 20 to 30% too narrow, by our tests."], "caution": "Some of these results are doubtful; see the notes after them.", "values": {"host_band_gap_eV": 1.97, "stable_charges": [1, 0, -1], "transition_levels": [{"charges": "+1/0", "above_valence_band_eV": 0.28, "below_conduction_band_eV": 1.7}, {"charges": "0/-1", "above_valence_band_eV": 1.22, "below_conduction_band_eV": 0.75}], "formation_energy_with_fermi_level_at_valence_band_top_eV": {"+1": 2.33, "0": 2.6, "-1": 3.82}, "formation_energy_with_fermi_level_in_mid_gap_eV": 2.6, "growth_for_these_energies": {"favours_the_defect": "most", "chemical_potentials_from_elements_at_0_K_eV": {"N": -1.03, "S": -0.15}, "in_equilibrium_with": ["N₂ gas at 1000 K and 1 bar", "solid HfS₂ from the Materials Project"]}, "unpaired_electrons": {"+1": 0, "0": 1, "-1": 0}, "capture_of_a_carrier": {"charge_before": -1, "captures": "hole", "zero_phonon_line_eV": 1.22, "relaxation_energy_eV": 0.51, "mean_phonon_energy_meV": 34, "huang_rhys_factor": 14.8, "classical_barrier_to_nonradiative_capture_eV": 0.25, "emission_peak_if_radiative_eV": 0.71, "emission_width_at_300_K_eV": 0.41}}, "structure": {"cell": {"a": 5.104, "b": 3.596, "c": 8.987, "beta": 97.43}, "sites": [["Hf", "2e", 0.2149, 0.25, 0.3453], ["S", "2e", 0.0302, 0.25, 0.8277], ["S", "2e", 0.6233, 0.25, 0.8301], ["S", "2e", 0.7377, 0.25, 0.4466]], "relaxed_in": "r²SCAN+rVV10", "starting_structure": "a calculated one from the Materials Project"}, "ground_state": {"method": "r²SCAN+rVV10", "program": "our DFT code", "energy_above_hull_meV_per_atom": 0, "magnetic_order": "none"}, "notes_on_the_results": {"notes": ["Charges from +1 to −1 were calculated, in a supercell of 48 atoms whose images lie 9.7 Å apart. There, at one k-point, VASP relaxed eleven defect structures with PBEsol, and then, with r²SCAN+rVV10, the best at each charge that the defect held. A relaxation stops, often at its first step in the second functional, once it is predicted to gain under 4 meV more in the first or 8 meV in the second, and that gain is counted. One that runs out of steps may have up to 50 meV left. The size correction (after Kumagai and Oba) uses a static permittivity of 5.8 to 14.6 by axis. Of three sites it is on the one that is lowest at a charge of −1, by 0.01 and 0.53 eV in PBEsol. Its other charges were started only there, and on another site its levels may differ.", "Aligned by the mean electrostatic potential, HSE06's valence-band top lies 0.34 eV below r²SCAN+rVV10's, and its conduction-band bottom 0.20 eV above r²SCAN+rVV10's, whose gap is 1.43 eV with the supercell's settings. These values leave out spin–orbit coupling, which hardly changes the ground state's gap. Unless it is said below, a deep level stays put while those edges move, so its depth changes by that edge's shift.", "At a charge of −1, it has 1 S at 1.78 Å and 2 Hf at 2.07 Å, where S had 1 S at 2.08 Å, and lies 0.6 Å off the site. At a charge of 0, with one unpaired electron and 82% of the atoms' spin on one N and one S, it has 1 S at 1.67 Å, where S had 1 S at 2.08 Å, and lies 0.8 Å off the site. At a charge of +1, it has 1 S at 1.63 Å, where S had 1 S at 2.08 Å, and lies 1.0 Å off the site.", "At a charge of −1 the defect can capture a hole from the valence-band top, which frees 1.22 eV. The atoms then move, by 3.0 amu^½ Å in mass-weighted distance, and give 0.51 eV to phonons, so the emission peaks at 0.71 eV. Of that relaxation, 0.08 eV is the correction for the cell's size, mostly for the ions' polarisation beyond it. The motion and its forces are only those within the cell. By the forces that set off that motion, the phonons' mean energy is 34 meV, and so the Huang–Rhys factor is 15. That makes the band 0.31 eV wide at half its height in the cold, and 0.41 eV at 300 K. The two states' parabolas cross 0.25 eV up, which is the classical barrier to capture without light. Any error in HSE06's gap passes into these energies. Stiff modes rule the phonons' mean energy, so the Huang–Rhys factor is a lower bound. In our tests in GaN, this method's emission peaks were 0.15 to 0.9 eV too low.", "The level (+1/0) lies inside r²SCAN's own valence band, and would leave the gap if it moved with that edge to HSE06's. Only the nearest neighbours are listed, so longer bonds may be left out."]}, "run_times": {"this_property": ["Our DFT code, r²SCAN single point, 2 runs (8 atoms): 3 s (60 k-points) and 7 s (252 k-points) on 4 vCPUs (AMD EPYC).", "Our DFT code, r²SCAN single point with band energies, 4 runs (8 atoms): from 4 s (60 k-points, bands at 11 k-points) to 10 s (120 k-points, bands at 4 k-points) on 4 vCPUs, summing to 27 s.", "Our DFT code, HSE06 single point with band energies (8 atoms, 96 k-points, bands at 4 k-points): 96 s on 16 vCPUs (Intel Xeon).", "Our DFT code, r²SCAN DFPT Γ-point phonons, permittivity and Born charges with their ground state (8 atoms, 96 k-points, 640-point k-mesh for the field's response in a reduced basis): 3.9 min on 16 vCPUs (AMD EPYC).", "pydefect, finite-size charge corrections, 11 runs: 2 to 3 s each on 4 vCPUs (Intel Xeon), summing to 23 s.", "Its runs, timed or not, include those on the perfect crystal, and any on an element, but not those behind its hull of competing phases."]}}